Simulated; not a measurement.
{"film": "amorphous In–Ga–Zn oxide (In:Ga:Zn = 1:1:4)", "atoms_in_a_cell": {"In": 12, "Ga": 12, "Zn": 48, "O": 84}, "method": "Plane-wave PAW calculations in our DFT code, on periodic amorphous cells of about 72 metal atoms, which a learned potential quenched and r²SCAN relaxed. The other methods are single points there, and the nuclei are at rest. DD-PBE0 has 1/ε∞ of exact exchange, and HISS is a double range-separated hybrid. DD-RSH-CAM has Thomas and Fermi's range here, counting the d shells, which isn't fitted to ε(q) as the published method's is. In the gaps that share is 0.272 and that range 1.29 Å⁻¹, while for ε∞ DD-PBE0's share is 1.11 over r²SCAN's ε∞ of the cell. The structures are from the one k-point (¼, ¼, ¼), and the levels and masses from a 2×2×2 mesh that includes Γ. Permittivities are by perturbation theory, with the field on a shifted 2×2×2 mesh. The middle of the smooth cutoff is at 540 eV, or 510 in the hybrids and 570 in TASK, and the ageing's trials were at 330.", "film's_making": "The film is modelled by 6 cubic, periodic and stoichiometric cells of 156 atoms, with no surface and no hydrogen of their own. A learned potential cooled each from a melt, at 10 K/ps from 1,900 to 700 K, at no pressure. 2 more of this film's cells were dropped for beginning to crystallise. r²SCAN relaxed the cells to zero pressure, though a cube keeps a shear stress of about 1 GPa, and aged them: it put a vacancy (neutral, and +2) or a proton at each O, or a hydride beside each metal atom, relaxed, undid that and relaxed again, and kept any form that was over 0.04 eV lower with no O–O or metal–metal bond. A wider search can still find lower ones. A sputtered or ALD film isn't made so, and its structure may differ.", "definitions": "The gap is from the highest filled level to the lowest empty one. The former is a localised tail state, so it isn't a Tauc gap. An edge's zero is the electrostatic potential within 0.5 Å of the O nuclei, less the free atom's, as a mean. It depends on the PAW datasets, so only changes between films in one method mean anything. Those aren't band offsets, since the zero moves with O's neighbours, as a core level does. The mass is the mean of three at the conduction band's minimum, with no carriers. The ions' part is harmonic and at fixed strain, and one soft mode can raise it greatly, so a film's is its cells' median. A metal atom is bonded to each O within 2.65 Å for In, 2.4 for Ga and 2.5 for Zn. The number of atoms that a state is spread over is the inverse of the sum of their shares' squares. Bragg strength is the mean of the three largest |⟨exp(ik·r)⟩|², and crystal-like atoms are counted by Steinhardt's q₆, each for the more ordered of the cations and the anions. A cell that passed 0.35 or 25% was dropped.", "known_errors": "In one cell of InGaZnO₄, Γ alone gave gaps within 0.05 eV (1.1%) of this mesh's in r²SCAN, TASK, HSE06, PBE0, DD-RSH-CAM and G₀W₀, and finer meshes raised r²SCAN's ε∞ by 0.4%. G₀W₀'s gap there, at Γ, was 21% wider from HSE06 than from r²SCAN. Before any ageing, eight cells of InGaZnO₄ that were three times as large had mean gaps at Γ 11 ± 4% narrower in r²SCAN and 7 ± 2% in HSE06 than eight of this size (with standard errors). So the gap isn't converged in size, probably since a larger cell holds a deeper tail state. In r²SCAN those cells were 1.3 ± 0.8% denser, and their mean bonds 0.1 to 0.2% longer. For ten cells drawn at random across the films, r²SCAN in VASP (at 600 eV, with its own PAW datasets) gave gaps at Γ 1.2 to 2.7% narrower than our DFT code's, and pressures of 0.8 to 1.1 GPa, which our DFT code's stiffnesses turn into 0.8 to 1.2% more volume. With harder datasets, at 750 eV and Γ alone, one of them had −0.6 GPa.", "lab_check": "Against measured films, r²SCAN's densities of InGaZnO₄, In₂O₃ and Ga₂O₃ were 2.3% off and the peaks of six bond lengths 0.9% (root mean squares), within our bars of 5 and 2%. Ten measured gaps, of eight compositions from In:Ga:Zn 1:0:1 to Ga₂O₃, were compared with the nearest of ours. On average HSE06's were 21% too narrow, which misses our bar of 15%, r²SCAN's 56%, TASK's 25% and those of G₀W₀ on r²SCAN 6%, while HISS's were 8% too wide, DD-PBE0's 9% and DD-RSH-CAM's 34%. A measured gap is an extrapolated onset, which leaves out the tail states that set these. HSE06's changes with composition were off by 18% of the measured changes (0.14 eV), within our bar of 50%. With no bar set, for InGaZnO₄ and Ga₂O₃ the root of DD-PBE0's ε∞ was 3 to 5% under the refractive index at 620 to 980 nm, and that ε∞ with the ions' part was 1 and 10% over the static permittivity. The masses and edges weren't checked.", "cell": 6, "structure_in_r²SCAN": {"cube's_side_Å": 12.5053, "positions_Å": ["In 11.508 11.434 2.831", "In 6.562 11.615 6.624", "In 10.887 9.458 9.897", "In 10.865 1.759 1.248", "In 7.880 1.867 7.415", "In 7.818 5.456 0.593", "In 12.403 2.746 3.975", "In 2.423 8.814 7.289", "In 0.086 2.307 10.618", "In 5.075 12.166 2.262", "In 10.380 0.217 9.102", "In 5.675 9.022 8.447", "Ga 3.693 5.159 0.614", "Ga 4.442 11.110 11.481", "Ga 8.531 8.485 11.199", "Ga 0.762 6.444 8.927", "Ga 8.509 9.695 3.760", "Ga 0.590 6.189 5.585", "Ga 8.280 9.109 6.886", "Ga 11.050 7.832 3.655", "Ga 0.813 0.175 5.987", "Ga 5.526 7.029 11.702", "Ga 7.709 6.096 7.139", "Ga 7.490 1.661 1.204", "Zn 7.923 5.312 10.198", "Zn 1.185 6.621 2.251", "Zn 3.495 8.485 0.553", "Zn 2.949 1.584 3.786", "Zn 6.625 9.644 0.839", "Zn 6.223 1.526 4.257", "Zn 5.449 6.978 2.464", "Zn 8.828 3.196 3.591", "Zn 0.454 3.310 7.040", "Zn 0.877 9.274 1.326", "Zn 7.949 2.162 10.788", "Zn 5.884 4.065 5.463", "Zn 9.988 6.682 8.971", "Zn 0.612 9.643 4.970", "Zn 2.965 1.694 11.842", "Zn 3.863 6.764 9.178", "Zn 10.136 4.316 11.663", "Zn 3.861 11.466 8.496", "Zn 1.882 9.273 10.455", "Zn 4.161 1.953 6.534", "Zn 10.177 3.561 8.589", "Zn 5.788 9.598 4.169", "Zn 8.941 11.660 12.165", "Zn 1.230 3.405 1.395", "Zn 2.213 1.552 8.395", "Zn 1.460 0.339 1.572", "Zn 8.179 6.285 3.991", "Zn 0.598 11.401 9.110", "Zn 1.466 6.388 11.860", "Zn 7.428 11.297 9.724", "Zn 5.154 6.880 5.816", "Zn 10.713 11.087 6.526", "Zn 11.142 7.330 0.375", "Zn 10.327 4.965 5.740", "Zn 11.259 7.965 6.877", "Zn 3.051 4.738 3.954", "Zn 2.690 4.178 10.274", "Zn 5.295 1.002 9.596", "Zn 12.055 11.575 12.028", "Zn 5.907 4.080 2.525", "Zn 8.650 0.280 4.015", "Zn 10.716 5.083 2.279", "Zn 10.427 1.711 6.010", "Zn 5.565 3.389 11.864", "Zn 2.950 8.104 3.998", "Zn 3.047 4.737 7.103", "Zn 3.575 11.242 5.342", "Zn 5.611 3.921 8.691", "O 11.992 2.945 8.674", "O 8.093 3.987 11.632", "O 6.009 2.917 7.060", "O 6.938 3.337 3.972", "O 7.411 0.674 5.572", "O 12.335 0.878 2.695", "O 6.061 2.691 10.160", "O 2.568 9.581 5.219", "O 4.238 7.740 7.374", "O 7.810 0.776 12.137", "O 2.417 0.239 5.133", "O 11.829 3.523 2.130", "O 9.091 8.361 9.405", "O 5.291 11.044 0.605", "O 9.778 0.242 7.080", "O 3.573 3.646 12.010", "O 0.177 10.193 10.737", "O 10.526 12.156 0.763", "O 1.918 3.213 3.358", "O 4.527 2.226 4.691", "O 7.029 5.229 8.573", "O 4.025 0.823 8.098", "O 11.391 6.869 5.182", "O 8.986 2.628 1.671", "O 9.608 4.952 3.890", "O 11.723 6.777 2.300", "O 11.072 2.728 11.905", "O 5.352 10.746 9.853", "O 1.240 1.823 0.254", "O 7.015 0.550 2.666", "O 3.895 4.862 8.903", "O 1.833 6.378 4.196", "O 11.750 7.513 8.789", "O 7.066 5.865 2.443", "O 4.115 0.378 11.090", "O 9.098 1.982 9.256", "O 5.100 11.394 4.188", "O 0.530 11.130 1.236", "O 12.047 0.293 10.425", "O 9.942 5.696 0.554", "O 7.467 9.954 5.342", "O 9.441 3.278 6.749", "O 5.288 7.709 10.036", "O 10.251 8.650 11.840", "O 1.025 0.201 7.786", "O 4.909 7.879 4.118", "O 9.327 11.350 10.259", "O 12.090 9.353 3.282", "O 1.258 5.663 7.296", "O 4.289 5.223 2.413", "O 1.783 5.217 1.028", "O 7.029 7.819 7.228", "O 0.496 7.835 0.079", "O 5.432 8.042 0.792", "O 3.112 9.864 11.787", "O 12.215 11.362 5.243", "O 3.275 0.623 2.114", "O 7.417 10.258 8.043", "O 4.170 5.129 5.562", "O 6.923 5.830 5.482", "O 7.560 6.927 11.522", "O 9.895 5.024 9.854", "O 2.381 8.280 2.142", "O 3.476 6.702 12.016", "O 4.764 10.605 6.939", "O 9.960 1.720 4.125", "O 9.537 6.220 7.085", "O 6.834 0.324 8.474", "O 6.022 2.755 1.122", "O 12.373 1.751 5.781", "O 12.257 4.394 5.462", "O 5.670 5.318 12.441", "O 11.362 10.810 8.363", "O 7.706 10.006 11.820", "O 9.219 7.994 3.651", "O 2.412 2.924 6.971", "O 1.038 5.288 10.343", "O 0.671 8.198 6.347", "O 2.079 2.347 10.113", "O 2.111 7.693 9.251", "O 7.054 9.637 2.671", "O 9.594 11.158 3.625", "O 9.984 9.284 6.360", "O 2.335 10.341 8.727"], "greatest_shear_stress_from_being_held_cubic_GPa": 1.1}, "network_in_r²SCAN": {"percent_of_atoms_by_their_number_of_bonds": {"In": {"4": 8, "5": 58, "6": 33}, "Ga": {"4": 75, "5": 25}, "Zn": {"4": 90, "5": 10}, "O": {"3": 30, "4": 70}}, "bonds'_quartiles_Å": {"In–O": [2.098, 2.171, 2.23], "Ga–O": [1.838, 1.855, 1.894], "Zn–O": [1.944, 1.977, 2.026]}, "percent_of_linked_polyhedra_that_share": {"a corner": 86, "an edge": 14, "a face": 0}, "radius_of_a_cell's_widest_void_to_the_nuclei_Å": 2.5, "Bragg_strength": 0.23, "percent_of_crystal-like_atoms": 14, "mean_Bader_charges_e": {"In": 1.92, "Ga": 1.93, "Zn": 1.3, "O": -1.29}}, "edge_states_in_HSE06": {"highest_filled": {"atoms_that_it_is_spread_over": 12, "percent_on": {"In": 1, "Ga": 1, "Zn": 19, "O": 79}}, "lowest_empty": {"atoms_that_it_is_spread_over": 142, "percent_on": {"In": 14, "Ga": 7, "Zn": 32, "O": 48}}}, "warnings_on_these_values": ["permittivities: soft_polar_mode"], "values": {"gap, in eV": {"r²SCAN": 1.17, "TASK": 2.1, "HSE06": 2.35, "HISS": 3.24, "DD-PBE0": 3.26, "DD-RSH-CAM": 4.15, "G₀W₀ on r²SCAN": 2.81}, "valence edge against a reference at the O atoms, in eV": {"r²SCAN": -9.97, "TASK": -10.44, "HSE06": -10.86, "HISS": -11.86, "DD-PBE0": -11.43, "DD-RSH-CAM": -12.35}, "conduction edge against a reference at the O atoms, in eV": {"r²SCAN": -8.8, "TASK": -8.34, "HSE06": -8.5, "HISS": -8.62, "DD-PBE0": -8.17, "DD-RSH-CAM": -8.2}, "electron's effective mass, in m₀": {"r²SCAN": 0.222, "TASK": 0.284, "HSE06": 0.258}, "optical permittivity ε∞": {"r²SCAN": 4.15, "DD-PBE0": 3.65}, "ions' part of the static permittivity": {"r²SCAN": 9.0}, "density, in g/cm³": {"r²SCAN": 5.69}, "mean In–O bond, in Å": {"r²SCAN": 2.184}, "mean Ga–O bond, in Å": {"r²SCAN": 1.88}, "mean Zn–O bond, in Å": {"r²SCAN": 1.996}, "mean number of bonds of In": {"r²SCAN": 5.25}, "mean number of bonds of Ga": {"r²SCAN": 4.25}, "mean number of bonds of Zn": {"r²SCAN": 4.1}, "mean number of bonds of O": {"r²SCAN": 3.7}}, "ageing_in_r²SCAN": {"trials": 717, "of_which_lowered_the_cell": 3, "lower_forms_taken": 3, "each_cell's_fall_in_energy_eV": [0.47], "like_trials_afterwards_at_random_sites": 24, "falls_of_over_0.04_eV_in_those": []}, "note_on_the_runs": "A run of the ageing, or of its test, holds dozens to hundreds of relaxations, of which only the longest gives the steps and atoms below. A figure in a warning there is one run's.", "run_times": ["anneals by molecular dynamics, and relaxations with a learned potential, and not DFT, 7 runs (156 atoms): 93 to 1,214 s each on one shared H100.", "r²SCAN relaxation of the atoms and the volume, in our DFT code, 3 runs (156 atoms): 9 to 16 s each on one H200.", "r²SCAN relaxations that age the cell, in our DFT code, 3 runs (155 to 157 atoms): 192 to 1,220 s each on one H200.", "permittivities by perturbation theory, in r²SCAN and then DD-PBE0, in our DFT code (156 atoms): 137 s on one H200.", "single points in r²SCAN, TASK, HSE06, HISS, DD-PBE0, DD-RSH-CAM, with the search for lower states, in our DFT code (156 atoms): 135 s on one H200.", "G₀W₀ on r²SCAN, in our DFT code (156 atoms): 38 s on one H200.", "effective masses by perturbation theory, in r²SCAN, TASK and HSE06, in our DFT code (156 atoms): 20 s on one H200.", "r²SCAN relaxations that test the cell's ageing, in our DFT code (155 atoms): 78 s on one H200."]}